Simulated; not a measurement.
{"formula": "Na2Ti3O7", "space_group": "P2_1/m", "property": "elastic stiffness", "method": {"name": "r²SCAN, from the stresses under strains of about 1% with the atoms relaxed, at 0 K", "program": "dft", "known_error": "In our tests of r²SCAN on semiconductors and insulators without moments, the bulk modulus was typically 6% from the measured one (167 crystals), and the shear modulus 4%, mostly too high (57)."}, "notes": ["The constants are the independent ones, in Voigt's notation, with x along a and y in the plane of a and b.", "The first three moduli are a polycrystal's, as Hill's means of Reuss's and Voigt's bounds, and they give the sound speeds and the Debye temperature. The hydrostatic bulk modulus is a single crystal's, in the limit of zero pressure. The minimum conductivity is Cahill's estimate of what vibrations alone would carry in the same solid fully disordered, at high temperature, and isn't the crystal's.", "An elastically stable crystal can still have unstable vibrations.", "The remaining notes are on the crystal's structure and ground state.", "In a wide-gap oxide of Ti, V, Nb, Ta, Mo or W, the gap in r²SCAN is typically 0 to 15% below the measured edge of absorption, by our tests."], "structure": {"cell": {"a": 8.553, "b": 3.785, "c": 9.135, "beta": 101.77}, "sites": [["Na", "2e", -0.001, 0.25, 0.1583], ["Na", "2e", 0.1818, 0.25, 0.5872], ["Ti", "2e", 0.5309, 0.25, 0.28], ["Ti", "2e", 0.6474, 0.25, 0.9851], ["Ti", "2e", 0.7496, 0.25, 0.676], ["O", "2e", 0.3034, 0.25, 0.3169], ["O", "2e", 0.415, 0.25, 0.0436], ["O", "2e", 0.5152, 0.25, 0.7534], ["O", "2e", 0.6497, 0.25, 0.4625], ["O", "2e", 0.7188, 0.25, 0.1878], ["O", "2e", 0.8255, 0.25, 0.909], ["O", "2e", 0.9446, 0.25, 0.6536]], "relaxed_in": "r²SCAN", "starting_structure": "a measured one from the Crystallography Open Database"}, "values": {"bulk_modulus_GPa": 105, "shear_modulus_GPa": 46.4, "young_modulus_GPa": 121, "poisson_ratio": 0.31, "elastically_stable": true, "elastic_constants_GPa": {"C11": 128, "C12": 77.0, "C13": 67.1, "C22": 240, "C23": 76.0, "C33": 170, "C44": 56.0, "C55": 46.6, "C66": 36.7, "C15": 5.6, "C25": 2.2, "C35": -19.8, "C46": -8.6}, "density_g_per_cm3": 3.46, "hydrostatic_bulk_modulus_GPa": 101, "bulk_modulus_bounds_GPa": [101, 109], "shear_modulus_bounds_GPa": [43.7, 49.0], "universal_anisotropy_index": 0.69, "bulk_over_shear_modulus": 2.26, "young_moduli_along_x_y_z_GPa": [88.1, 184, 117], "linear_compressibilities_along_x_y_z_per_TPa": [5.18, 1.46, 3.27], "longitudinal_sound_speed_km_per_s": 6.94, "transverse_sound_speed_km_per_s": 3.66, "mean_sound_speed_km_per_s": 4.09, "debye_temperature_K": 531, "minimum_lattice_thermal_conductivity_W_per_m_K": 1.5}, "measured": ["Measured: density 3.425 g/cm³ (298 K).", "Measured: density 3.507 g/cm³."], "ground_state": {"method": "r²SCAN", "program": "dft", "energy_above_hull_meV_per_atom": 8, "magnetic_order": "none"}, "run_times": {"this_property": ["r²SCAN relaxation in a fixed cell for the elastic constants, 8 runs (24 atoms, 72 k-points): from 47 s (7 steps) to 2.6 min (6 steps) on 4 vCPUs, summing to 11 min.", "r²SCAN relaxation in a fixed cell for the elastic constants (24 atoms, 72 k-points, 7 steps): 19 s on 16 vCPUs (AMD EPYC).", "Together these used 48 vCPU-minutes."]}}